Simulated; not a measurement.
{"formula": "Sr3CaIrO6", "space_group": "R-3c", "property": "band gap", "method": {"name": "HSE06, without phonons or spin–orbit coupling", "program": "The DFT code (and the DFT code for the ground state's spin–orbit coupling)", "known_error": "In our one test on a magnet of a 4d or 5d metal HSE06's gap was about 2 eV wider than the measured one, and in 44 magnetic insulators of 3d metals it missed by 0.7 eV on average."}, "notes": ["The least direct gap is taken within one spin.", "HSE06's band edges were sought on its k-mesh, at points where the ground state's bands lie at or near their edges, and where its own levels pointed to a narrower gap. So a place that symmetry doesn't fix is usually taken from those bands, and is only rough.", "HSE06 with spin–orbit coupling isn't set up here for magnets.", "Spin–orbit coupling, which is left out, may change this gap.", "An atomic sphere holds only a third to three quarters of a 4d or 5d ion's spin.", "Coordinates of k are in the reciprocal axes of the conventional cell.", "The remaining notes are on the crystal's structure and ground state.", "The ground state's two gaps alone don't show whether spin–orbit coupling has inverted the bands.", "The magnetic orders were compared without spin–orbit coupling, which is strong on Ir, and can change which is lowest.", "r²SCAN can choose the wrong magnetic order, or give one to a crystal that really has none."], "caution": "Some of these results are doubtful; see the notes after them.", "values": {"band_gap_eV": 1.35, "gap_type": "indirect", "valence_top_at": "Γ", "conduction_bottom_at": "near k = (0.36, 0, 0.71)", "least_direct_gap_eV": 1.41, "least_direct_gap_at": "Γ", "band_gap_with_spin_orbit_eV": null, "sizes_of_the_largest_moments_within_atomic_spheres_μB": {"Ir": 0.51}}, "structure": {"cell": {"a": 9.743, "c": 11.459}, "sites": [["Sr", "18e", 0.3639, 0, 0.25], ["Ca", "6a", 0, 0, 0.25], ["Ir", "6b", 0, 0, 0], ["O", "36f", 0.0239, 0.1798, 0.3946]], "relaxed_in": "r²SCAN", "starting_structure": "a calculated one from the Materials Project"}, "ground_state": {"method": "r²SCAN", "program": "The DFT code, and the DFT code for spin–orbit coupling, in r²SCAN's locally collinear form", "energy_above_hull_meV_per_atom": 0, "band_gap_eV": 0.14, "band_gap_with_spin_orbit_eV": 0.35, "magnetic_order": "ferromagnetic"}, "notes_on_the_results": {"notes": ["Both edges belong to the minority spin.", "HSE06 can hold up moments and open a false gap in a compound of a 4d or 5d metal that is really a metal, as many ruthenates and molybdates are.", "The remaining notes are on the crystal's structure and ground state.", "A distortion to a lower symmetry strains the crystal by up to 0.8% and shifts atoms by up to 0.03 Å, which is averaged out in the structure that is given.", "Spin–orbit coupling takes the ground state's largest spin moment from 0.47 to 0.10 μB.", "The two runs' gaps are 0.35 eV with the coupling and 0.15 eV without it. The gap with the coupling is given as it stands, so its difference from the ground state's own gap includes the change of PAW data. With the coupling, single spins ended up to 68° from their starting order and axis, so its changes include that.", "With spin–orbit coupling, Ir's spin density can point many ways within each atom, and r²SCAN has no unique form for that. The run with it takes the locally collinear form, which follows the spin's direction at each point. The gap and Ir's spin can depend strongly on that choice, and on the code. The projected form, which is the DFT code's default and takes only the spin along one axis, tends to give narrower gaps, and the multicollinear form wider ones. None is known to be the most accurate."]}, "run_times": {"this_property": ["HSE06 single point with band energies, 2 runs (22 atoms, 3×3×3 k-mesh, spin-polarised): 2.8 min (bands at 5 k-points) and 3.2 min (bands at 6 k-points) on 16 vCPUs (AMD EPYC)."]}}